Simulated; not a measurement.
{"formula": "RbBiSnBr6", "space_group": "P312", "property": "refractive index and optical absorption", "method": {"name": "r²SCAN+rVV10 by independent particles, moved to HSE06's gap, without excitons, local fields, phonons or spin–orbit coupling", "program": "dft", "known_error": "In our tests on 54 crystals with direct gaps over 1.2 eV, it missed the refractive index measured below the gap by 3% on average, while Abbe numbers were about a quarter too high, and absorption near the edge was often only half the measured."}, "notes": ["If p, d or f levels of Bi form a band edge, spin–orbit coupling mixes them, which can brighten a weak or forbidden transition, though not one that parity forbids, and can shrink the spread between polarisations.", "The onsets share the error of HSE06's gap. In our tests on 56 compounds of Tl, Pb or Bi, HSE06 without spin–orbit coupling missed the measured gap by 0.5 eV on average, and was usually too wide.", "The remaining notes are on the crystal's structure and ground state.", "Without spin–orbit coupling, the gap in r²SCAN+rVV10 of a compound of Pb, Bi or Po can be far wider than the real one, as it is in PbTe and Bi₂Te₃.", "With spin–orbit coupling a gap in r²SCAN+rVV10 is usually too narrow, so it needn't be nearer the real one than the gap without."], "caution": "Some of these results are doubtful; see the notes after them.", "values": {"refractive_index_at_long_wavelengths": 2.04, "electronic_permittivity": 4.18, "refractive_index_at_589_nm": 2.15, "refractive_index_at_589_nm_by_polarisation": {"across c": 2.16, "along c": 2.13}, "birefringence_at_long_wavelengths": 0.019, "birefringence_at_589_nm": 0.026, "abbe_number": 13, "onset_of_direct_absorption_at_1_per_μm_eV": 3.37, "onset_above_band_gap_eV": 0.23, "onset_of_direct_absorption_at_10_per_μm_eV": 4.3, "direct_absorption_at_589_nm_per_μm": 0, "efficiency_of_an_ideal_solar_cell_0.5_μm_thick_by_direct_absorption_percent": 1.9}, "structure": {"cell": {"a": 7.546, "c": 7.098}, "sites": [["Rb", "1a", 0, 0, 0], ["Bi", "1d", "1/3", "2/3", 0.5], ["Sn", "1f", "2/3", "1/3", 0.5], ["Br", "6l", 0.0108, 0.3801, 0.2595]], "relaxed_in": "r²SCAN+rVV10", "starting_structure": "a calculated one from the Alexandria database"}, "ground_state": {"method": "r²SCAN+rVV10", "program": "dft", "energy_above_hull_meV_per_atom": 44, "magnetic_order": "none"}, "notes_on_the_results": {"notes": ["Every transition is moved up by 0.47 eV, which makes the least direct gap 3.19 eV, as in HSE06. The band gap in HSE06 is 3.14 eV, and without phonons nothing is absorbed between the two.", "The transition across r²SCAN+rVV10's least direct gap, at A, is weak: its Kane energy 2|p|²/m is 0.22 eV, as a mean over polarisations (0.00 across c and 0.65 along c). The first transition at that point whose mean Kane energy is 1 eV or more lies 0.88 eV higher.", "Some polarisation reaches 1 per μm at 3.29 eV, and at 3.42 eV all of them do, a spread of 0.14 eV. By axis, it is first reached at 3.42 eV across c and 3.29 eV along c.", "Up to 10 eV, the mean ε₂, smoothed by 0.1 eV, has peaks of 0.63 at 3.8 eV, 11 at 4.8 eV and 8.0 at 5.6 eV.", "Sunlight (AM1.5G) offers 1.2 mA/cm² above the band gap of 3.14 eV, of which a film 500 nm thick on a mirror, with no reflection at its front, absorbs 0.7 by direct transitions. With only the radiative loss of a perfect absorber with that gap, a film's efficiency would be 1.9%.", "Spin–orbit coupling, which is left out, narrows the least direct gap by 0.83 eV, and may move the onsets by as much. The Abbe number would be lower, with the edge so near to blue light. A solar cell's efficiency could be far from this one."]}, "run_times": {"this_property": ["HSE06 single point with band energies (9 atoms, 36 k-points, bands at 3 k-points): 27 s on 16 vCPUs (Intel Xeon).", "r²SCAN+rVV10 single point with independent-particle optics (9 atoms, 4×4×4 k-mesh, 99 bands, k·p interpolation between the k-points): 66 s on 4 vCPUs (Intel Xeon).", "r²SCAN+rVV10 single point with independent-particle optics (9 atoms, 4×4×4 k-mesh, 1 k-point for the optics, 24 empty bands): 41 s on 4 vCPUs (Intel Xeon).", "Together these used 14 vCPU-minutes."]}}